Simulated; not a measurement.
{"series": "Permittivity and gap: rutile TiO₂ with 2 La for Ti and 1 O vacancy in 8 formula units, in the lowest arrangement found, as a (hkl) film at 0% biaxial strain", "what_changes": "the film's plane", "about": "These values are gathered from the members' own records, and the series may have further members that aren't given here. A pair of members is compared in the methods that have both. The methods disagree on it if two put it in opposite orders, each by more than any stated margin, and it's otherwise too close to tell if one is within that margin. Signs are counted likewise. A percentage is null where the mean size is within the margin. Agreement between methods doesn't show that they're right.", "quantities": [{"quantity": "1000 over the static permittivity normal to the film", "methods_and_checks": ["DFT in VASP at 0 K, in small ordered cells, from structures that the learned potential PET-MAD proposed. Each functional has its own relaxations. A ferroelectric cell's permittivity is that of one frozen domain. So a dopant or strain that makes it more polar can lower it here, and yet raise it at room temperature, by bringing the Curie point nearer. No such permittivity has a check against measurements. Of the checks against measurements that bear on such cells, r²SCAN+rVV10 passed 1 and missed 4, as the members' records say. It missed the check of changes with doping and alloying. A doped cell is one arrangement in one shape of cell, either of which can decide the sign of a change. Undoped rutile TiO₂ is much too soft here. Its permittivity in r²SCAN+rVV10 is about 270 along a and 440 along c, against a measured 90 and 167 at room temperature, and 115 and 251 at 4 K (Samara and Peercy). So it probably turns polar too readily with strain or dopants. In PBEsol even the stress-free crystal distorts, by its vibration at (½, ½, ¼), which the real one doesn't."], "members": [{"member": "(001)", "note": "By formal charges, its ions' shifts give a polarisation in µC/cm² of 8.8 in r²SCAN+rVV10, 6.1 in PBEsol and 7.9 in the LDA. Its own record lists a doubt.", "r²SCAN+rVV10": 40.1, "PBEsol": 29.9, "LDA": 40.4}, {"member": "(110)", "note": "By formal charges, its ions' shifts give a polarisation in µC/cm² of 8.8 in r²SCAN+rVV10, 6.2 in PBEsol and 7.9 in the LDA. Its own record lists a doubt.", "r²SCAN+rVV10": 72.0, "PBEsol": 72.1, "LDA": 74.4}], "agreement": {"margin": 0.7, "all methods": {"on_each_member's_sign": {"agree": 2, "disagree": 0}, "on_each_pair's_order": {"agree": 1, "disagree": 0}}, "PBEsol against r²SCAN+rVV10": {"on_each_member's_sign": {"agree": 2, "disagree": 0}, "on_each_pair's_order": {"agree": 1, "disagree": 0}, "mean_difference": -5.05, "mean_absolute_difference_as_percent_of_the_mean_size": 9.2, "mean_absolute_difference_in_changes_between_members_as_percent_of_their_mean_size": 32.3}, "LDA against r²SCAN+rVV10": {"on_each_member's_sign": {"agree": 2, "disagree": 0}, "on_each_pair's_order": {"agree": 1, "disagree": 0}, "mean_difference": 1.35, "mean_absolute_difference_as_percent_of_the_mean_size": 2.4, "mean_absolute_difference_in_changes_between_members_as_percent_of_their_mean_size": 6.6}}}, {"quantity": "1000 over the mean static permittivity", "methods_and_checks": ["DFT in VASP at 0 K, in small ordered cells, from structures that the learned potential PET-MAD proposed. Each functional has its own relaxations. A ferroelectric cell's permittivity is that of one frozen domain. So a dopant or strain that makes it more polar can lower it here, and yet raise it at room temperature, by bringing the Curie point nearer. No such permittivity has a check against measurements. Of the checks against measurements that bear on such cells, r²SCAN+rVV10 passed 1 and missed 4, as the members' records say. It missed the check of changes with doping and alloying. A doped cell is one arrangement in one shape of cell, either of which can decide the sign of a change. Undoped rutile TiO₂ is much too soft here. Its permittivity in r²SCAN+rVV10 is about 270 along a and 440 along c, against a measured 90 and 167 at room temperature, and 115 and 251 at 4 K (Samara and Peercy). So it probably turns polar too readily with strain or dopants. In PBEsol even the stress-free crystal distorts, by its vibration at (½, ½, ¼), which the real one doesn't."], "members": [{"member": "(001)", "note": "By formal charges, its ions' shifts give a polarisation in µC/cm² of 8.8 in r²SCAN+rVV10, 6.1 in PBEsol and 7.9 in the LDA. Its own record lists a doubt.", "r²SCAN+rVV10": 42.1, "PBEsol": 36.8, "LDA": 43.7}, {"member": "(110)", "note": "By formal charges, its ions' shifts give a polarisation in µC/cm² of 8.8 in r²SCAN+rVV10, 6.2 in PBEsol and 7.9 in the LDA. Its own record lists a doubt.", "r²SCAN+rVV10": 42.1, "PBEsol": 36.8, "LDA": 43.7}], "agreement": {"margin": 0.5, "all methods": {"on_each_member's_sign": {"agree": 2, "disagree": 0}, "on_each_pair's_order": {"agree": 0, "disagree": 0, "too_close_to_tell": 1}}, "PBEsol against r²SCAN+rVV10": {"on_each_member's_sign": {"agree": 2, "disagree": 0}, "on_each_pair's_order": {"agree": 0, "disagree": 0, "too_close_to_tell": 1}, "mean_difference": -5.3, "mean_absolute_difference_as_percent_of_the_mean_size": 12.6, "mean_absolute_difference_in_changes_between_members_as_percent_of_their_mean_size": null}, "LDA against r²SCAN+rVV10": {"on_each_member's_sign": {"agree": 2, "disagree": 0}, "on_each_pair's_order": {"agree": 0, "disagree": 0, "too_close_to_tell": 1}, "mean_difference": 1.6, "mean_absolute_difference_as_percent_of_the_mean_size": 3.8, "mean_absolute_difference_in_changes_between_members_as_percent_of_their_mean_size": null}}}, {"quantity": "the permittivity between fields of ±1 MV/cm normal to the film", "methods_and_checks": ["DFT in VASP at 0 K, in small ordered cells, from structures that the learned potential PET-MAD proposed. Each functional has its own relaxations. Of the checks against measurements that bear on such cells, r²SCAN+rVV10 passed none and missed 1, as the members' records say. A doped cell is one arrangement in one shape of cell, either of which can decide the sign of a change."], "members": [{"member": "(001)", "note": "Its own record lists a doubt.", "r²SCAN+rVV10": 24.9, "PBEsol": 33.3, "LDA": 24.8}, {"member": "(110)", "note": "Its own record lists a doubt.", "r²SCAN+rVV10": 13.9, "PBEsol": 13.9, "LDA": 13.4}], "agreement": {"margin": 0.7, "all methods": {"on_each_member's_sign": {"agree": 2, "disagree": 0}, "on_each_pair's_order": {"agree": 1, "disagree": 0}}, "PBEsol against r²SCAN+rVV10": {"on_each_member's_sign": {"agree": 2, "disagree": 0}, "on_each_pair's_order": {"agree": 1, "disagree": 0}, "mean_difference": 4.2, "mean_absolute_difference_as_percent_of_the_mean_size": 21.6, "mean_absolute_difference_in_changes_between_members_as_percent_of_their_mean_size": 76.4}, "LDA against r²SCAN+rVV10": {"on_each_member's_sign": {"agree": 2, "disagree": 0}, "on_each_pair's_order": {"agree": 1, "disagree": 0}, "mean_difference": -0.3, "mean_absolute_difference_as_percent_of_the_mean_size": 1.5, "mean_absolute_difference_in_changes_between_members_as_percent_of_their_mean_size": 3.6}}}, {"quantity": "the gap, in eV", "methods_and_checks": ["DFT in VASP at 0 K, in small ordered cells, from structures that the learned potential PET-MAD proposed. Each functional has its own relaxations, but for the hybrids and any G₀W₀, which are on the r²SCAN+rVV10 structures. Of the checks against measurements that bear on such cells, HSE06 passed 1 and missed none, as the members' records say. A doped cell is one arrangement in one shape of cell, either of which can decide the sign of a change."], "members": [{"member": "(001)", "note": "Its own record lists a doubt.", "r²SCAN+rVV10": 3.07, "PBEsol": 2.65, "LDA": 2.65, "HSE06": 4.32, "dielectric-dependent hybrid": 4.54}, {"member": "(110)", "note": "Its own record lists a doubt.", "r²SCAN+rVV10": 3.07, "PBEsol": 2.65, "LDA": 2.65, "HSE06": 4.32, "dielectric-dependent hybrid": 4.54}], "agreement": {"margin": 0.02, "all methods": {"on_each_member's_sign": {"agree": 2, "disagree": 0}, "on_each_pair's_order": {"agree": 0, "disagree": 0, "too_close_to_tell": 1}}, "PBEsol against r²SCAN+rVV10": {"on_each_member's_sign": {"agree": 2, "disagree": 0}, "on_each_pair's_order": {"agree": 0, "disagree": 0, "too_close_to_tell": 1}, "mean_difference": -0.42, "mean_absolute_difference_as_percent_of_the_mean_size": 13.7, "mean_absolute_difference_in_changes_between_members_as_percent_of_their_mean_size": null}, "LDA against r²SCAN+rVV10": {"on_each_member's_sign": {"agree": 2, "disagree": 0}, "on_each_pair's_order": {"agree": 0, "disagree": 0, "too_close_to_tell": 1}, "mean_difference": -0.42, "mean_absolute_difference_as_percent_of_the_mean_size": 13.7, "mean_absolute_difference_in_changes_between_members_as_percent_of_their_mean_size": null}, "HSE06 against r²SCAN+rVV10": {"on_each_member's_sign": {"agree": 2, "disagree": 0}, "on_each_pair's_order": {"agree": 0, "disagree": 0, "too_close_to_tell": 1}, "mean_difference": 1.25, "mean_absolute_difference_as_percent_of_the_mean_size": 40.7, "mean_absolute_difference_in_changes_between_members_as_percent_of_their_mean_size": null}, "dielectric-dependent hybrid against r²SCAN+rVV10": {"on_each_member's_sign": {"agree": 2, "disagree": 0}, "on_each_pair's_order": {"agree": 0, "disagree": 0, "too_close_to_tell": 1}, "mean_difference": 1.47, "mean_absolute_difference_as_percent_of_the_mean_size": 47.9, "mean_absolute_difference_in_changes_between_members_as_percent_of_their_mean_size": null}}}]}